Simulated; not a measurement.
{"formula": "SbNSe", "space_group": "P2_1/c", "property": "orbital make-up of the electronic states", "method": {"name": "r²SCAN+rVV10, with Löwdin's projections of the states", "program": "our DFT code", "known_error": "In our tests on 61 crystals, our DFT code and VASP agreed within 0.05 eV on a centre and 1 point on a share nine times in ten, but another choice of orbitals often changes a share by 10 to 60% of itself, and typically moves a centre by 0.1 eV, or by 0.3 for an early metal's d and 0.7 for a metal's p."}, "notes": ["Our DFT code projects the states on free atoms' orbitals, made orthogonal by Löwdin's method, and our own script averages over energy, so counts and shares are approximate.", "A shell's centre is the mean energy of the middle 80% of its filled states, over all its element's atoms, and its marks are the means around their 10% and 90% points. Its count includes its share of the bonds, so a formally empty shell has one too.", "What a shell has below the lowest energy that is counted, as in the 2s bands of N, O and F, is left out, so its count can be short.", "Energies are from the valence-band top, and states are counted down to −12 eV, or −17 for Sb 5s. A shell may have gaps between its marks, so its centre is a mean and needn't be a level. Weight in a distant band can pull a mark far out, and the centre too.", "The shares of the highest filled and the lowest empty state are means over any states that are degenerate with them. Those within 0.3 eV can differ, since a flatter band nearby can outweigh that state.", "The rest of the states lies in shells that aren't named, such as most elements' outer s, or in no orbital, as between the atoms.", "These states are calculated without spin–orbit coupling, which would split Sb 5p and Se 4p.", "The remaining notes are on the crystal's structure and ground state.", "The gap in r²SCAN+rVV10 is typically 20 to 30% too narrow, by our tests.", "With spin–orbit coupling a gap in r²SCAN+rVV10 is usually too narrow, so it needn't be nearer the real one than the gap without."], "structure": {"cell": {"a": 8.624, "b": 5.046, "c": 8.933, "beta": 98.01}, "sites": [["Sb", "4e", 0.0934, 0.1711, 0.4165], ["N", "4e", 0.4947, 0.1062, 0.0108], ["Se", "4e", 0.171, 0.6919, 0.7288]], "relaxed_in": "r²SCAN+rVV10", "starting_structure": "a calculated one from the Open Quantum Materials Database"}, "values": {"filled_shells": {"Sb 5s": {"electrons_per_atom": 1.8, "centre_eV": -8.54, "lower_mark_eV": -12.7, "upper_mark_eV": -2.8}, "Sb 5p": {"electrons_per_atom": 2.5, "centre_eV": -2.82, "lower_mark_eV": -5.2, "upper_mark_eV": -0.7}, "N 2p": {"electrons_per_atom": 3.0, "centre_eV": -6.85, "lower_mark_eV": -8.6, "upper_mark_eV": -5.7}, "Se 4p": {"electrons_per_atom": 4.4, "centre_eV": -2.55, "lower_mark_eV": -5.6, "upper_mark_eV": -0.9}}, "shares_within_0.3_eV_of_the_valence_band_top_percent": {"Se 4p": 46, "Sb 5p": 45, "Sb 5s": 6, "N 2p": 1, "the rest": 3}, "shares_within_0.3_eV_of_the_conduction_band_bottom_percent": {"Sb 5p": 61, "Se 4p": 26, "Sb 5s": 1, "N 2p": 1, "the rest": 11}, "shares_of_the_highest_filled_state_percent": {"Sb 5p": 49, "Se 4p": 44, "Sb 5s": 4, "the rest": 3}, "shares_of_the_lowest_empty_state_percent": {"Sb 5p": 65, "Se 4p": 24, "the rest": 11}}, "ground_state": {"method": "r²SCAN+rVV10", "program": "our DFT code", "energy_above_hull_meV_per_atom": 90, "magnetic_order": "none"}, "run_times": {"this_property": ["Our DFT code, r²SCAN+rVV10 single point with density of states (12 atoms, 45 k-points, 539-point k-mesh for the density of states): 30 s on 16 vCPUs (AMD EPYC)."]}}